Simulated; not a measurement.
{"formula": "In3Te3Se", "space_group": "R-3m", "property": "random alloy", "of": {"alloy": "In3(Te1-xSex)4", "x": 0.25}, "method": {"name": "r²SCAN+rVV10 on a special quasirandom cell of 56 atoms, at 0 K and without the entropy of mixing", "program": "The DFT code, and icet 4.0 for the arrangement", "known_error": "We have no test on such alloys, and in our tests on eight alloys of two metals, the mixing energy missed the measured or fitted one by 17 meV per atom on average, and by 48 in Cu–Au."}, "notes": ["Neither end member was found to have moments, and the cell was calculated without spin.", "The distances are means over each shared site's 3 or 6 nearest atoms.", "Se is spread evenly over 2 kinds of site, though real atoms may prefer one.", "The formation energy is relative to fcc In, trigonal Se and trigonal Te."], "values": {"mixing_energy_meV_per_atom": 9.2, "interaction_parameter_eV_per_shared_site": 0.086, "formation_energy_eV_per_atom": -0.458, "density_g_per_cm3": 6.45, "volume_Å3_per_atom": 29.67, "volume_above_vegards_law_percent": 0.7, "mean_nearest_neighbour_distances_Å": {"In–Te": 3.02, "In–Se": 2.91}}, "structure": {"cell": {"a": 4.21, "c": 40.601}, "sites": [["In", "3a", 0, 0, 0], ["In", "6c", 0, 0, 0.4259], [{"Te": 0.75, "Se": 0.25}, "6c", 0, 0, 0.1274], [{"Te": 0.75, "Se": 0.25}, "6c", 0, 0, 0.291]], "relaxed_in": "r²SCAN+rVV10", "starting_structure": "one between the relaxed In3Te4 and In3Se4, both begun in the structure of In3Te4, which is a calculated one from the Materials Project"}, "ground_state": {"method": "r²SCAN+rVV10", "program": "dft", "energy_above_hull_meV_per_atom": 30}, "notes_on_the_results": {"notes": ["Among measured and predicted phases the hull is of In7Te10 (R32), InSe (R3m) and In2Se3 (I4_1/amd), and lies 21 meV per atom below the end members in this structure, from which the mixing energy is taken.", "The mixing energy takes the end members on the cell's own k-points, and would be 9.0 meV per atom with them on their usual meshes. In our tests on small cells of metals, the k-points left errors of up to 4 meV per atom in the mixing energy.", "The structure is the supercell's average, in In3Te4's symmetry, and the atoms lie up to 0.24 Å from its sites. A learned potential took the relaxation's first steps, and DFT finished it."]}, "run_times": {"this_property": ["r²SCAN+rVV10 single point, 3 runs (7 atoms): from 6 s (169 k-points, spin-polarised, light settings) to 9 s (49 k-points, spin-polarised) on 4 vCPUs (Intel Xeon), summing to 22 s.", "r²SCAN+rVV10 relaxation, 2 runs (7 atoms): 24 s (432 k-points, 6 steps) and 29 s (196 k-points, 7 steps) on 4 vCPUs (Intel Xeon).", "r²SCAN+rVV10 single point with band energies (7 atoms, 256 k-points, bands at 111 k-points): 19 s on 4 vCPUs (Intel Xeon 6975P-C).", "r²SCAN+rVV10 single point with density of states (7 atoms, 100 k-points, 800-point k-mesh for the density of states): 12 s on 4 vCPUs (Intel Xeon 6975P-C).", "r²SCAN+rVV10+SOC single point with density of states (7 atoms, 100 k-points, 800-point k-mesh for the density of states): 3 s on one H100 GPU.", "The learned potential PET-MAD, first guess at the structure, which DFT may not use (7 atoms): 12 s on 4 vCPUs (Intel Xeon).", "r²SCAN+rVV10 single point, 3 runs (7 atoms): from 7 s (196 k-points, light settings) to 10 s (196 k-points, spin-polarised, light settings) on 4 vCPUs (AMD EPYC), summing to 27 s.", "r²SCAN+rVV10 single point, 3 runs: from 23 s (7 atoms, 576 k-points) to 3.6 min (56 atoms, 72 k-points) on 16 vCPUs (AMD EPYC), summing to 4.4 min.", "r²SCAN+rVV10 relaxation, 3 runs: from 10 s (7 atoms, 256 k-points, 6 steps) to 3.5 min (56 atoms, 32 k-points, 4 steps) on 16 vCPUs (AMD EPYC), summing to 3.9 min.", "r²SCAN+rVV10 single point with band energies (7 atoms, 256 k-points, bands at 140 k-points): 8 s on 16 vCPUs (AMD EPYC).", "The learned potential PET-MAD, relaxations of the shaken end members, with the choice of their supercell (56 atoms): 56 s on 4 vCPUs (Intel Xeon).", "icet and the learned potential PET-MAD, search for a special quasirandom structure, and its relaxation to start DFT from (56 atoms): 85 s on 4 vCPUs (Intel Xeon).", "r²SCAN+rVV10 relaxation, unconverged (56 atoms, 32 k-points, 6 steps): 6.2 min on 16 vCPUs (AMD EPYC).", "Together these used 4.2 vCPU-hours and 3 s of an H100.", "Of these, the runs added for a random alloy's supercell (methods run: r²SCAN+rVV10, a learned potential) used 4.2 vCPU-hours.", "A calculation may also rest on runs that weren't added for it.", "Its runs, timed or not, include those on its pure end members."]}}